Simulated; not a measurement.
{"formula": "Cs2BiSb2", "space_group": "Fmmm", "property": "refractive index and optical absorption", "method": {"name": "r²SCAN+rVV10 by independent particles, moved to HSE06's gap, without excitons, local fields, phonons or spin–orbit coupling", "program": "dft", "known_error": "In our tests on 54 crystals with direct gaps over 1.2 eV, it missed the refractive index measured below the gap by 3% on average, while Abbe numbers were about a quarter too high, and absorption near the edge was often only half the measured."}, "notes": ["Local fields, which are strong in a molecule or a molecular ion, would lower the index most along its bonds, and can halve the birefringence. If p, d or f levels of Bi and Sb form a band edge, spin–orbit coupling mixes them, which can brighten a weak or forbidden transition, though not one that parity forbids, and can shrink the spread between polarisations.", "Coordinates of k are in the reciprocal axes of the conventional cell.", "The remaining notes are on the crystal's structure and ground state.", "Without spin–orbit coupling, the gap in r²SCAN+rVV10 of a compound of Pb, Bi or Po can be far wider than the real one, as it is in PbTe and Bi₂Te₃."], "structure": {"cell": {"a": 9.906, "b": 11.638, "c": 16.482}, "sites": [["Cs", "8f", 0.25, 0.25, 0.25], ["Cs", "8h", 0, 0.2508, 0], ["Bi", "8i", 0, 0, 0.3273], ["Sb", "16n", 0.2494, 0, 0.416]], "relaxed_in": "r²SCAN+rVV10", "starting_structure": "a calculated one, made by putting other elements into a structure from the Materials Project or the Crystallography Open Database and relaxing it with the learned potential PET-OMat"}, "values": {"refractive_index_at_long_wavelengths": 3.3, "electronic_permittivity": 10.9, "refractive_index_at_589_nm": 3.56, "refractive_index_at_589_nm_by_polarisation": {"along a": 3.99, "along b": 2.49, "along c": 3.99}, "birefringence_at_long_wavelengths": 1.48, "birefringence_at_589_nm": 1.505, "abbe_number": null, "onset_of_direct_absorption_at_1_per_μm_eV": 0.49, "onset_above_band_gap_eV": 0.04, "onset_of_direct_absorption_at_10_per_μm_eV": 1.05, "direct_absorption_at_589_nm_per_μm": 8.4, "efficiency_of_an_ideal_solar_cell_0.5_μm_thick_by_direct_absorption_percent": 10.4}, "ground_state": {"method": "r²SCAN+rVV10", "program": "dft", "energy_above_hull_meV_per_atom": 30, "magnetic_order": "none"}, "notes_on_the_results": {"notes": ["Every transition is moved up by 0.11 eV, which makes the least direct gap 0.44 eV, as in HSE06. That is also its band gap.", "The transition across r²SCAN+rVV10's least direct gap, at the zone-boundary point k = (0, 1, 0), is weak: its Kane energy 2|p|²/m is 0.36 eV, as a mean over polarisations (1.1 along a, 0.00 along b and 0.00 along c). The first transition at that point whose mean Kane energy is 1 eV or more lies 1.68 eV higher.", "Some polarisation reaches 1 per μm at 0.45 eV, and at 0.93 eV all of them do, a spread of 0.48 eV. By axis, it is first reached at 0.45 eV along a, 0.78 eV along b and 0.93 eV along c.", "Up to 7 eV, the mean ε₂, smoothed by 0.1 eV, has peaks of 13 at 1.2 eV, 9.5 at 2.4 eV and 8.7 at 4.6 eV.", "Light of 589 nm lies above the direct gap, so the index there is the real part of a complex one, which we haven't tested and which can change fast with the wavelength. The mean index doesn't rise from 656 nm to 486, where it is 2.78 and 2.41, so it has no Abbe number.", "Sunlight (AM1.5G) offers 66.8 mA/cm² above the band gap of 0.44 eV, of which a film 500 nm thick on a mirror, with no reflection at its front, absorbs 59.3. With only the radiative loss of a perfect absorber with that gap, a film's efficiency would be 10.4%.", "The onsets share the error of HSE06's gap. In our tests on 27 semiconductors to which it gave under 1 eV, HSE06 missed the measured gap by 0.2 eV on average."]}, "run_times": {"this_property": ["HSE06 single point with band energies (10 atoms, 45 k-points, bands at 5 k-points): 22 s on 32 vCPUs (AMD EPYC).", "r²SCAN+rVV10 single point with independent-particle optics (10 atoms, 75 k-points, 141 bands, k·p interpolation between the k-points): 1.7 min on 4 vCPUs (Intel Xeon).", "r²SCAN+rVV10 single point with independent-particle optics (10 atoms, 75 k-points, 1 k-point for the optics, 15 empty bands): 44 s on 4 vCPUs (Intel Xeon).", "Together these used 21 vCPU-minutes."]}}